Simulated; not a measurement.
{"formula": "GeSe", "space_group": "P6_3mc", "property": "Seebeck coefficient against doping and temperature", "of": {"carriers": "electrons"}, "method": {"name": "Boltzmann equation at a constant relaxation time, on r²SCAN's bands with spin–orbit coupling and without rVV10", "program": "The DFT code and BoltzTraP2 26.3.1", "known_error": "In our tests on six undoped semimetals at 300 K, it had the wrong sign in four, and missed the measured coefficients by 9 to 177 μV/K. In later tests with the DFT code on ScAs and WSi₂, whose bands overlap by over 1 eV, it had the right signs, and missed their small coefficients by up to 7 μV/K. In our tests on 18 doped crystals with gaps under 1 eV in r²SCAN, it missed 76 measured coefficients by 24 μV/K in the median, and nine in ten by under 100. Our checks add no k-points between the lines that a note describes, so a value can occasionally be off by several times what they show, above all where many bands cross near an edge, as in a supercell."}, "notes": ["Each mass is that of one parabolic band with as many electrons and the same conductivity or Seebeck coefficient. Those are of the electrons alone, and count the undoped crystal's own among them.", "The values without an axis are for grains of all orientations side by side.", "While one sign of carrier conducts, the coefficient depends on how the relaxation time changes with energy, and not on its length. The second set of values has scattering in proportion to the density of states, which in doped crystals missed measurements by more, nearly always falling short, and sometimes had the wrong sign.", "The highest power factor is sought among the dopings of 10¹⁷ to 10²¹ per cm³ that give the coefficient the carriers' own sign, and leave the Fermi level within 0.5 eV of the gap.", "Doping only moves the Fermi level in the static crystal's bands, which is crude at 10²¹ per cm³. Phonon drag and polarons are left out, and whether the crystal can be so doped or so heated isn't calculated."], "caution": "Some of these results are doubtful; see the notes after them.", "values": {"net_doping_per_cm3": [1e+18, 1e+19, 1e+20, 1e+21], "seebeck_coefficient_microvolt_per_K": {"300 K": [-158, -264, -142, -47], "600 K": [-103, -138, -202, -86], "900 K": [-90, -105, -187, -118]}, "seebeck_coefficient_with_scattering_by_density_of_states_microvolt_per_K": {"300 K": [17, -166, -111, -14], "600 K": [56, 28, -115, -35], "900 K": [62, 54, -31, -54]}, "seebeck_coefficient_by_axis_microvolt_per_K": {"a": {"300 K": [-216, -282, -144, -52], "600 K": [-138, -170, -212, -92], "900 K": [-118, -132, -206, -122]}, "c": {"300 K": [-15, -201, -133, -8], "600 K": [0, -34, -157, -39], "900 K": [8, -4, -98, -79]}}, "conductivity_over_relaxation_time_1e18_per_ohm_m_s": {"300 K": [0.6, 1.1, 8.6, 72], "600 K": [3.3, 3.5, 8.8, 70], "900 K": [7.4, 7.6, 11, 66]}, "conductivity_over_relaxation_time_by_axis_1e18_per_ohm_m_s": {"a": {"300 K": [0.64, 1.3, 10, 96], "600 K": [3.7, 4.0, 11, 93], "900 K": [8.6, 8.9, 14, 88]}, "c": {"300 K": [0.51, 0.71, 5.0, 26], "600 K": [2.5, 2.5, 4.7, 23], "900 K": [4.9, 4.9, 5.7, 21]}}, "undoped_seebeck_coefficient_microvolt_per_K": {"300 K": -128, "600 K": -98, "900 K": -88}, "undoped_seebeck_coefficient_with_scattering_by_density_of_states_microvolt_per_K": {"300 K": 47, "600 K": 59, "900 K": 63}, "undoped_seebeck_coefficient_by_axis_microvolt_per_K": {"a": {"300 K": -190, "600 K": -134, "900 K": -116}, "c": {"300 K": 17, "600 K": 4, "900 K": 9}}, "undoped_conductivity_over_relaxation_time_1e18_per_ohm_m_s": {"300 K": 0.58, "600 K": 3.3, "900 K": 7.4}, "undoped_conductivity_over_relaxation_time_by_axis_1e18_per_ohm_m_s": {"a": {"300 K": 0.6, "600 K": 3.7, "900 K": 8.6}, "c": {"300 K": 0.52, "600 K": 2.5, "900 K": 5.0}}, "undoped_carriers_of_each_sign_per_cm3": {"300 K": 4e+18, "600 K": 2.4e+19, "900 K": 5.5e+19}, "fermi_level_above_the_conduction_band_bottom_eV": {"300 K": [-0.05, -0.03, 0.05, 0.25], "600 K": [-0.07, -0.06, 0.01, 0.24], "900 K": [-0.1, -0.09, -0.03, 0.22]}, "conductivity_mass_in_electron_masses": {"300 K": [0.32, 0.32, 0.33, 0.39], "600 K": [0.34, 0.34, 0.35, 0.4], "900 K": [0.37, 0.37, 0.38, 0.43]}, "seebeck_mass_in_electron_masses": {"300 K": [1.3, 1.3, 1.2, 1.6], "600 K": [1.3, 1.3, 1.3, 1.5], "900 K": [1.4, 1.4, 1.4, 1.5]}, "highest_power_factor_over_relaxation_time_1e10_W_per_m_K2_s": {"300 K": 17, "600 K": 53, "900 K": 92}, "doping_at_that_power_factor_per_cm3": {"300 K": 9e+19, "600 K": 7e+20, "900 K": 8e+20}, "seebeck_coefficient_at_that_power_factor_microvolt_per_K": {"300 K": -147, "600 K": -103, "900 K": -129}, "gap_of_these_bands_eV": 0.09}, "structure": {"cell": {"a": 3.753, "c": 15.551}, "sites": [["Ge", "2a", 0, 0, 0], ["Ge", "2b", "1/3", "2/3", 0.1247], ["Se", "2b", "1/3", "2/3", 0.414], ["Se", "2b", "1/3", "2/3", 0.7108]], "relaxed_in": "r²SCAN+rVV10", "starting_structure": "a calculated one from the Open Quantum Materials Database"}, "ground_state": {"method": "r²SCAN+rVV10", "program": "dft", "energy_above_hull_meV_per_atom": 0, "magnetic_order": "none"}, "notes_on_the_results": {"notes": ["The undoped crystal's own electrons and holes change the coefficient by 10 μV/K or more up to 10¹⁹ per cm³ at 300 K, up to 10²⁰ at 600 K and up to 10²⁰ at 900 K, and the second set's often at heavier doping and lower temperature too. Those values hang on the gap, and on giving electrons and holes the same relaxation time. r²SCAN usually makes a gap too narrow. HSE06 gives these bands a gap of 0.21 eV.", "The bands have a gap of 0.09 eV, against a gap of 0.11 eV without spin–orbit coupling. A narrow gap or an overlap can change much with the method, and these results with it.", "The sums count the calculated bands' states within 1.2 eV of the band edges, with BoltzTraP2's limit on the Fermi function's argument (fd._FD_XMAX) set to 60. For the second set, our script finds the mean squared velocity at each energy in bins of 0.005 meV, on up to eight randomly shifted k-meshes.", "BoltzTraP2 interpolated the bands from 282 k-points that symmetry leaves distinct, and misses further points near the edges by about 1 meV. The crystal's lattice planes lie up to 15.6 Å apart, so each k-point near a band edge was put on a line of 12 across the zone, at right angles to those planes. As a check, the sums were repeated with lines of half as many, and with a Fourier series that is smoother from one line to the next, and on a coarser mesh of the interpolated bands, each time with other random shifts. That changes the given tables of Seebeck coefficients and conductivities by 2% or less, with a coefficient's size taken as at least 86 μV/K and at most 500.", "The undoped values hang on the gap, and the coefficient above all on the assumption that electrons and holes have the same relaxation time. At 300, 600 and 900 K the two sets disagree even in its sign, so the bands alone don't settle it.", "The remaining notes are on the crystal's structure and ground state.", "In r²SCAN+rVV10, a gap as narrow as this crystal's is often half the real one, or less."]}, "run_times": {"this_property": ["r²SCAN single point, 2 runs (8 atoms): 5 s (72 k-points) and 11 s (300 k-points) on 4 vCPUs.", "r²SCAN single point with band energies, 3 runs (8 atoms, 128 k-points): from 6 s (bands at 13 k-points) to 20 s (bands at 78 k-points) on 4 vCPUs (AMD EPYC), summing to 37 s.", "r²SCAN+SOC single point with band energies, 3 runs (8 atoms, 128 k-points): from 14 s (bands at 28 k-points) to 35 s (bands at 94 k-points) on 16 vCPUs (AMD EPYC), summing to 78 s.", "r²SCAN+SOC single point with band energies (8 atoms, 128 k-points, bands at 119 k-points): 3.4 min on 4 vCPUs (Intel Xeon).", "BoltzTraP2, band interpolation and Boltzmann transport, 4 runs (8 atoms, 16 bands): from 21 s to 65 s (both of those: 282 irreducible k-points) on 4 vCPUs (Intel Xeon), summing to 2.4 min.", "Together these used 47 vCPU-minutes."]}}